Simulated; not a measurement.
{"formula": "SrCaMnSe3", "space_group": "Pnma", "property": "electric field gradients and quadrupole couplings", "method": {"name": "r²SCAN+rVV10", "program": "dft", "known_error": "In our tests on 74 crystals, none a known magnet or with a U, 83 quadrupole couplings lay typically 10% from the measured ones, but small ones can be far off, and in four salts with nearly degenerate d orbitals Fe's Mössbauer splittings were mostly 1.6 to 3 times too large."}, "notes": ["The gradients are for atoms at rest. Vzz is the tensor's principal value of largest size. A coupling is the size of eQVzz/h, for the isotope's tabulated quadrupole moment Q (Stone, IAEA, INDC(NDS)-0833, 2021). A site's number counts its element's sites in the structure's order.", "The gradients are those of the magnetic state, whose order, uneven filling of the orbitals or slight distortion can give a site a gradient or an asymmetry that the structure's symmetry forbids. Where it makes a site's atoms differ, the largest is given. An NQR line leaves out the hyperfine field of that order, which would split it.", "The remaining notes are on the crystal's structure and ground state.", "Without a U, the gap in r²SCAN+rVV10 of a compound with moments on an open d shell can be several times too narrow.", "r²SCAN+rVV10 can choose the wrong magnetic order, or give one to a crystal that really has none."], "caution": "Some of these results are doubtful; see the notes after them.", "structure": {"cell": {"a": 8.653, "b": 4.142, "c": 17.124}, "sites": [["Sr", "4c", 0.2361, 0.25, 0.038], ["Ca", "4c", 0.0754, 0.25, 0.7811], ["Mn", "4c", 0.1235, 0.25, 0.3643], ["Se", "4c", 0.0196, 0.25, 0.599], ["Se", "4c", 0.1874, 0.25, 0.2235], ["Se", "4c", 0.3855, 0.25, 0.4213]], "relaxed_in": "r²SCAN+rVV10", "starting_structure": "a calculated one from the Open Quantum Materials Database"}, "values": {"sites": {"Sr": {"Vzz_1e21_V_per_m2": -2.92, "asymmetry": 0.12, "isotope": "87Sr", "quadrupole_coupling_size_MHz": 21.6, "highest_NQR_line_MHz": 3.59}, "Ca": {"Vzz_1e21_V_per_m2": -0.78, "asymmetry": 0.77, "isotope": "43Ca", "quadrupole_coupling_size_MHz": 0.765, "highest_NQR_line_MHz": 0.154}, "Mn": {"Vzz_1e21_V_per_m2": 0.73, "asymmetry": 0.21, "Vzz_axis": "along b", "isotope": "55Mn", "quadrupole_coupling_size_MHz": 5.81, "highest_NQR_line_MHz": 1.73}, "Se1": {"Vzz_1e21_V_per_m2": 5.01, "asymmetry": 0.99}, "Se2": {"Vzz_1e21_V_per_m2": 2.85, "asymmetry": 0.67}, "Se3": {"Vzz_1e21_V_per_m2": 2.95, "asymmetry": 0.12}}}, "ground_state": {"method": "r²SCAN+rVV10", "program": "dft", "energy_above_hull_meV_per_atom": 69, "magnetic_order": "antiferromagnetic"}, "notes_on_the_results": {"notes": ["By Löwdin's projections, Mn's d orbitals hold 5.43 electrons, and dxy + dx²−y² − (dxz + dyz)/2 − dz² is +0.02, with z along the axis of Vzz. These counts move charge from anions to cations, so they compare only between sites with like neighbours, and to about 0.03 electron. A positive imbalance makes Vzz more positive, but uneven p orbitals, which aren't counted, often outweigh it.", "Where the asymmetry is near 1, Vzz's sign and axis say little."]}, "run_times": {"this_property": ["r²SCAN+rVV10 single point with electric field gradients (48 atoms, 48 k-points, spin-polarised): 6.9 min on 16 vCPUs (Intel Xeon).", "r²SCAN+rVV10 single point (48 atoms, 48 k-points, spin-polarised): 10 min on 16 vCPUs (Intel Xeon).", "Together these used 4.6 vCPU-hours."]}}